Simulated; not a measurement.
{"material": "amorphous SiO₂/largely crystalline HfO₂ with an oxide layer of 75% Mo and 25% Te", "family": "dipole layers between amorphous silica and largely crystalline hafnia", "design": {"dopant": "Te", "codopant": "Mo", "share": 75}, "added_cations_1e14_per_cm2": {"Mo": 5.44, "Te": 1.81}, "method": "Learned potentials made this structure. NEP89 quenched the two films, and PET-MAD relaxed them, and then, with every mass set to 25 u, melted the middle of the stack at 5000 K, held it at 3200 K for 4.5 ps, cooled it to 1400 K in 9 ps and then to 100 K, and relaxed it. r²SCAN at 500 eV (PAW, Γ point, dipole correction) then relaxed it for up to 12 steps, towards 0.12 eV/Å. Atoms tagged 0 stayed where the potentials put them, and those tagged 2 moved as one body. The undoped stacks' and crystalline oxides' values were calculated beforehand in the DFT code, with the same PAW files. A threshold shift is the vacuum step of a blank, which is the same stack with a layer of HfO₂, less this stack's.", "check_against_measurements": "This method missed its check: for six elements, differences between mean shifts were 0.32 V off, where 0.25 was allowed and predicting no change gives 0.44. That supports a large change's direction, and not its size. The other quantities are unchecked. No measured shift was compared for Mo. No measured shift was compared for Te.", "limits": "There is no silicon channel, gate metal or fixed charge, and the layer was put at the interface by hand. The potentials have no explicit long-range electrostatics. PET-MAD's energies favour large dipoles more than r²SCAN's do, so it probably exaggerates differences between layers. The slab's free faces can set its gap. The melt's height is fixed by an assumed volume for each oxide, which the added thickness mostly repeats.", "note": "This is one small glass. Its step scatters from glass to glass by 0.6 to 1.2 V, depending on the layer, so only the mean of many is a prediction. A state's shares are as the DFT code divides it among the atoms, and another division would give other shares.", "zero_of_the_shifts": "The blank only adds HfO₂ to HfO₂, which should shift nothing, yet its vacuum step lies 0.26 ± 0.05 V from that of the stack with no layer, for an unknown cause. So the zero of these shifts is unsure by about that much, and those from the blank were mostly more negative than the measured ones.", "threshold_shift_of_all_cells_V": {"mean": -0.479, "standard_error": 0.072, "cells": 123, "mean_from_the_stack_with_no_layer": -0.195}, "r2SCAN": {"vacuum_step_hafnia_less_silica_eV": -0.81, "slab_gap_eV": 1.961, "highest_filled_state_shares": {"O": 0.95, "Si": 0.0, "Hf": 0.04, "Te": 0.0, "Mo": 0.0}, "lowest_empty_state_shares": {"O": 0.38, "Si": 0.01, "Hf": 0.01, "Te": 0.01, "Mo": 0.6}, "threshold_shift_V": -0.783, "largest_force_left_eV_per_angstrom": 0.073, "dopants": {"Mo": {"effective_coordination_number": 3.94, "oxygen_bond_angstrom": 1.785, "share_of_its_oxygens_on_Si": 0.26, "share_of_its_oxygens_on_Hf": 0.22}, "Te": {"effective_coordination_number": 3.13, "oxygen_bond_angstrom": 1.928, "share_of_its_oxygens_on_Si": 0.29, "share_of_its_oxygens_on_Hf": 0.57}}, "Si_O_Si_bridges": 44, "oxygens_on_one_Si": 8, "O_O_bonds": 0}, "structure_from_the_learned_potentials": {"cell_angstrom": [10.5, 10.5, 30.0], "elements": "O O O Si O Si O Si O O O Si Si O Si O Si O O Si O O O Si Si O O O Si Si O Si O Si O Si O Si O Si O O Si O Si O O O O Si O O O O O O O O O O Si O Si O Si O O O O O Si O O O O O Hf O Hf Hf Hf Hf O O O O Hf O O Hf O O Hf O O Hf O O Hf O O O Hf O O O O Hf O Hf Hf O O O Hf O Hf O Hf O Hf O O Hf O O O O O O O O O O Hf Hf O Hf O Hf O O Hf O O Te Mo O O O O O O O O O Mo O Mo O O O O O Mo Mo Mo O O Te O O O O", "tags": "000101100101110000010110110111000110101010011011010010101100001101010001111121112211212122222212221121112121221222111212111222212112112122122112111111111111111111111111111111", "positions_angstrom": [[5.747, 2.725, 7.355], [1.735, 3.892, 5.387], [0.318, 4.396, 7.533], [6.468, 2.875, 8.829], [6.294, 5.914, 7.215], [6.537, 4.106, 11.614], [0.36, 4.455, 10.566], [0.259, 4.372, 5.906], [9.318, 0.576, 5.125], [6.36, 6.731, 14.251], [5.131, 6.697, 5.12], [0.007, 8.124, 11.439], [0.265, 5.115, 8.994], [10.351, 1.525, 12.632], [8.843, 1.992, 5.785], [10.344, 5.91, 5.503], [7.461, 5.685, 8.318], [9.013, 8.357, 5.765], [1.593, 8.544, 7.489], [6.655, 8.093, 10.251], [6.5, 4.325, 5.164], [5.298, 8.719, 9.692], [9.898, 9.56, 11.872], [5.953, 2.95, 5.766], [1.478, 7.861, 8.942], [6.568, 7.833, 11.846], [3.918, 0.04, 8.352], [9.271, 5.651, 9.488], [9.46, 5.281, 11.058], [4.077, 8.919, 8.711], [9.634, 3.344, 5.295], [9.035, 6.769, 5.967], [1.346, 0.962, 8.158], [9.97, 1.877, 14.18], [5.841, 3.427, 10.268], [6.416, 5.857, 5.586], [0.203, 8.278, 9.831], [2.049, 9.017, 6.006], [6.981, 1.373, 9.17], [10.226, 0.905, 8.188], [6.993, 6.689, 9.538], [4.352, 7.884, 7.458], [3.193, 3.701, 6.115], [1.413, 6.247, 8.838], [5.684, 6.844, 12.773], [0.735, 9.336, 5.149], [2.837, 8.39, 9.62], [8.146, 4.476, 11.558], [9.304, 1.963, 7.354], [7.051, 0.394, 10.471], [8.743, 6.346, 7.54], [9.842, 10.011, 7.461], [5.255, 5.7, 16.563], [4.4, 3.028, 5.202], [7.609, 9.411, 10.055], [3.531, 5.275, 6.596], [5.689, 5.398, 12.043], [6.339, 2.984, 12.78], [7.236, 1.981, 5.45], [2.794, 10.474, 6.114], [9.833, 9.723, 5.861], [7.792, 6.409, 5.012], [9.68, 0.617, 11.426], [8.107, 0.984, 11.55], [3.943, 6.858, 6.222], [9.998, 0.916, 9.837], [7.516, 4.09, 8.634], [9.684, 6.731, 11.799], [2.828, 7.73, 5.409], [3.059, 2.506, 7.237], [2.815, 0.906, 7.467], [5.643, 0.426, 11.298], [3.673, 7.68, 19.194], [2.33, 8.97, 17.425], [1.754, 6.891, 14.681], [5.772, 0.189, 20.965], [0.512, 5.602, 24.558], [2.726, 6.144, 17.096], [9.239, 3.943, 19.529], [0.517, 1.316, 20.872], [2.263, 8.266, 23.453], [7.511, 5.602, 24.558], [9.312, 0.187, 21.151], [5.852, 0.382, 17.722], [7.512, 6.855, 22.974], [3.404, 4.238, 14.997], [9.261, 8.266, 23.456], [5.713, 2.732, 21.331], [7.51, 4.131, 23.17], [5.758, 3.015, 23.46], [0.51, 9.381, 23.17], [9.26, 4.454, 24.985], [7.513, 0.35, 24.564], [7.509, 1.604, 22.982], [9.424, 3.625, 17.338], [0.511, 0.349, 24.564], [5.766, 9.703, 24.986], [2.261, 4.452, 24.988], [2.127, 3.98, 19.602], [2.352, 2.725, 21.26], [7.514, 9.383, 23.167], [5.69, 7.993, 21.114], [7.512, 6.598, 20.792], [5.302, 0.714, 14.257], [5.756, 1.647, 24.937], [0.546, 10.425, 19.337], [2.259, 6.895, 24.926], [0.468, 6.536, 20.844], [5.761, 6.897, 24.928], [4.01, 5.602, 24.556], [5.851, 3.957, 19.708], [4.008, 4.129, 23.168], [9.259, 9.701, 24.988], [9.263, 1.645, 24.937], [2.125, 9.183, 19.688], [7.669, 10.421, 19.363], [6.015, 9.31, 19.383], [2.258, 1.642, 24.939], [9.336, 9.246, 19.632], [5.758, 4.456, 24.982], [4.009, 1.192, 20.959], [5.763, 5.434, 21.12], [5.505, 8.099, 17.59], [2.259, 3.012, 23.463], [0.511, 6.854, 22.973], [4.011, 6.855, 22.973], [2.264, 9.7, 24.983], [7.496, 2.666, 19.386], [9.264, 6.895, 24.93], [7.621, 7.964, 19.319], [2.283, 7.971, 21.334], [0.511, 1.602, 22.981], [9.342, 3.402, 14.408], [1.46, 7.942, 12.12], [9.259, 3.014, 23.462], [4.012, 6.509, 20.836], [4.008, 1.603, 22.981], [5.764, 8.266, 23.454], [9.261, 7.977, 21.316], [4.013, 0.349, 24.564], [4.016, 9.382, 23.17], [9.251, 2.743, 21.293], [7.567, 1.319, 20.864], [0.511, 4.129, 23.171], [4.976, 3.058, 17.0], [4.215, 1.182, 17.629], [3.526, 7.726, 17.201], [0.688, 2.123, 15.306], [9.284, 9.514, 17.357], [2.346, 3.666, 17.461], [4.179, 7.4, 12.881], [0.5, 2.665, 19.415], [7.454, 5.15, 19.265], [8.992, 0.718, 14.797], [7.822, 6.6, 16.642], [9.742, 8.471, 14.856], [5.171, 1.514, 12.772], [0.496, 5.144, 19.283], [2.538, 7.974, 13.64], [4.158, 2.328, 19.242], [2.268, 0.156, 21.168], [4.154, 7.97, 15.548], [4.055, 4.918, 19.273], [3.574, 1.996, 12.568], [6.35, 7.158, 16.086], [8.783, 9.571, 15.688], [3.792, 4.426, 16.616], [7.08, 8.961, 15.592], [3.877, 10.306, 19.22], [0.056, 3.9, 15.921], [9.225, 5.436, 21.018], [0.486, 7.903, 19.387], [2.377, 9.554, 14.222], [2.258, 5.448, 21.057]]}, "structure_after_r2SCAN": {"cell_angstrom": [10.5, 10.5, 30.0], "elements": "O O O Si O Si O Si O O O Si Si O Si O Si O O Si O O O Si Si O O O Si Si O Si O Si O Si O Si O Si O O Si O Si O O O O Si O O O O O O O O O O Si O Si O Si O O O O O Si O O O O O Hf O Hf Hf Hf Hf O O O O Hf O O Hf O O Hf O O Hf O O Hf O O O Hf O O O O Hf O Hf Hf O O O Hf O Hf O Hf O Hf O O Hf O O O O O O O O O O Hf Hf O Hf O Hf O O Hf O O Te Mo O O O O O O O O O Mo O Mo O O O O O Mo Mo Mo O O Te O O O O", "tags": "000101100101110000010110110111000110101010011011010010101100001101010001111121112211212122222212221121112121221222111212111222212112112122122112111111111111111111111111111111", "positions_angstrom": [[5.747, 2.725, 7.355], [1.735, 3.892, 5.387], [0.318, 4.396, 7.533], [6.506, 2.841, 8.805], [6.294, 5.914, 7.215], [6.562, 4.028, 11.568], [0.385, 4.402, 10.54], [0.259, 4.372, 5.906], [9.318, 0.576, 5.125], [6.481, 6.49, 14.013], [5.131, 6.697, 5.12], [0.021, 8.04, 11.443], [0.292, 5.099, 8.994], [10.517, 1.387, 12.496], [8.843, 1.992, 5.785], [10.344, 5.91, 5.503], [7.461, 5.685, 8.318], [9.013, 8.357, 5.765], [1.593, 8.544, 7.489], [6.685, 8.109, 10.2], [6.5, 4.325, 5.164], [5.318, 8.724, 9.662], [9.845, 9.457, 11.834], [5.953, 2.95, 5.766], [1.495, 7.841, 8.939], [6.616, 7.839, 11.791], [3.918, 0.04, 8.352], [9.29, 5.621, 9.484], [9.482, 5.207, 11.046], [4.081, 8.922, 8.706], [9.634, 3.344, 5.295], [9.035, 6.769, 5.967], [1.346, 0.962, 8.158], [10.183, 1.705, 14.054], [5.87, 3.3, 10.252], [6.416, 5.857, 5.586], [0.213, 8.215, 9.832], [2.049, 9.017, 6.006], [7.066, 1.349, 9.11], [10.226, 0.905, 8.188], [7.012, 6.697, 9.515], [4.352, 7.884, 7.458], [3.193, 3.701, 6.115], [1.445, 6.225, 8.829], [5.722, 6.764, 12.601], [0.735, 9.336, 5.149], [2.848, 8.385, 9.614], [8.177, 4.376, 11.529], [9.304, 1.963, 7.354], [7.1, 0.388, 10.426], [8.743, 6.346, 7.54], [9.842, 10.011, 7.461], [5.489, 5.444, 16.338], [4.4, 3.028, 5.202], [7.642, 9.412, 9.985], [3.531, 5.275, 6.596], [5.711, 5.361, 11.804], [6.298, 2.976, 12.783], [7.236, 1.981, 5.45], [2.794, 10.474, 6.114], [9.833, 9.723, 5.861], [7.792, 6.409, 5.012], [9.708, 0.517, 11.379], [8.147, 0.946, 11.536], [3.943, 6.858, 6.222], [9.994, 0.862, 9.809], [7.516, 4.09, 8.634], [9.718, 6.638, 11.806], [2.828, 7.73, 5.409], [3.059, 2.506, 7.237], [2.815, 0.906, 7.467], [5.682, 0.422, 11.228], [3.911, 7.341, 18.844], [2.518, 8.677, 17.104], [1.852, 6.766, 14.599], [6.036, -0.132, 20.61], [0.784, 5.26, 24.203], [2.936, 5.846, 16.783], [9.509, 3.636, 19.205], [0.781, 0.993, 20.523], [2.535, 7.924, 23.098], [7.783, 5.261, 24.203], [9.578, -0.142, 20.815], [6.134, 0.11, 17.393], [7.784, 6.513, 22.619], [3.67, 4.086, 14.67], [9.533, 7.924, 23.101], [5.973, 2.401, 20.967], [7.781, 3.789, 22.815], [6.03, 2.673, 23.105], [0.782, 9.039, 22.815], [9.532, 4.113, 24.63], [7.784, 0.008, 24.209], [7.781, 1.262, 22.627], [9.69, 3.378, 17.06], [0.783, 0.007, 24.209], [6.038, 9.361, 24.63], [2.533, 4.11, 24.632], [2.397, 3.657, 19.258], [2.641, 2.388, 20.898], [7.786, 9.042, 22.812], [5.948, 7.662, 20.748], [7.778, 6.278, 20.445], [5.296, 0.64, 14.194], [6.028, 1.305, 24.581], [0.805, 10.109, 18.995], [2.531, 6.553, 24.57], [0.745, 6.21, 20.499], [6.033, 6.556, 24.572], [4.282, 5.26, 24.201], [6.125, 3.644, 19.364], [4.28, 3.787, 22.812], [9.531, 9.359, 24.633], [9.535, 1.303, 24.581], [2.378, 8.871, 19.354], [7.949, 10.121, 19.01], [6.297, 9.015, 19.048], [2.53, 1.3, 24.583], [9.602, 8.926, 19.302], [6.03, 4.115, 24.627], [4.27, 0.874, 20.603], [6.027, 5.102, 20.779], [5.724, 7.853, 17.281], [2.531, 2.67, 23.108], [0.783, 6.512, 22.617], [4.283, 6.513, 22.617], [2.536, 9.358, 24.628], [7.766, 2.36, 19.043], [9.535, 6.554, 24.575], [7.881, 7.654, 18.974], [2.561, 7.631, 20.979], [0.783, 1.26, 22.626], [9.584, 3.236, 14.257], [1.485, 7.904, 12.1], [9.531, 2.672, 23.106], [4.281, 6.175, 20.501], [4.28, 1.261, 22.625], [6.036, 7.924, 23.098], [9.523, 7.639, 20.962], [4.285, 0.008, 24.208], [4.288, 9.04, 22.814], [9.526, 2.404, 20.939], [7.837, 1.003, 20.514], [0.783, 3.787, 22.815], [5.198, 2.73, 16.579], [4.484, 0.851, 17.267], [3.711, 7.432, 16.906], [0.946, 1.94, 15.114], [9.55, 9.143, 17.038], [2.585, 3.37, 17.098], [4.214, 7.296, 12.69], [0.78, 2.35, 19.069], [7.72, 4.847, 18.926], [9.226, 0.522, 14.653], [8.051, 6.34, 16.308], [9.922, 8.254, 14.471], [5.174, 1.466, 12.721], [0.777, 4.833, 18.937], [2.636, 7.868, 13.579], [4.425, 2.003, 18.862], [2.539, -0.175, 20.822], [4.362, 7.721, 15.26], [4.33, 4.596, 18.895], [3.565, 1.894, 12.516], [6.56, 6.911, 15.827], [8.999, 9.31, 15.4], [4.056, 4.137, 16.302], [7.291, 8.712, 15.299], [4.14, 9.986, 18.849], [0.356, 3.719, 15.705], [9.497, 5.113, 20.676], [0.756, 7.586, 19.053], [2.516, 9.432, 14.209], [2.54, 5.108, 20.712]]}, "run_times": ["melt and quench of 2 cells with the learned potential PET-MAD, 64 runs (174 atoms): 2,649 to 7,517 s each on 4 vCPUs (AMD EPYC, Intel Xeon).", "r²SCAN relaxation, 128 runs (174 atoms): 119 to 996 s each on 16 vCPUs (AMD EPYC, Intel Xeon).", "HSE06 single point, 4 runs (174 atoms): 611 to 1,104 s each on 16 vCPUs (AMD EPYC, Intel Xeon)."]}